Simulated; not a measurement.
{"formula": "InSbO4", "space_group": "P2_1/c", "property": "point defect", "of": {"defect": "In vacancy"}, "method": {"name": "r²SCAN supercell at one k-point, searched from several starting structures in PBEsol, corrected for its size, and set against HSE06's band edges", "program": "VASP 6.6.1, with our DFT code for the band edges and the permittivity, our DFT code for the search for higher spins, and pydefect 0.10.1 for the correction", "known_error": "This sort of defect wasn't checked systematically, but donors' levels deeper than 0.1 eV were 0.4 eV from measured ones on average, and anion vacancies' 0.6 eV, and localised holes were up to 0.8 eV too deep; formation energies were 0.5 eV off for Schottky and Frenkel pairs, nearly all in halides, and a like calculation of neutral oxygen vacancies was 0.8 eV off."}, "notes": ["Charges from +3 to −3 were calculated, in a supercell of 72 atoms whose images lie 9.6 Å apart. There, at one mean-value k-point, away from Γ, VASP relaxed 63 defect structures with PBEsol, and then, with r²SCAN, the best at each charge that the defect held. A relaxation stops, often at its first step in the second functional, once it is predicted to gain under 4 meV more in the first or 8 meV in the second, and that gain is counted. One that runs out of steps may have up to 50 meV left. The size correction (after Kumagai and Oba) uses a static permittivity of 9.8 to 13.0 by axis.", "At a charge of −1 or above, the vacancy's holes can bond the anions around it in many ways. So further starting structures brought those anions together, or moved one towards the empty site. The most promising new structures, if any, were also relaxed in r²SCAN, and count where it finds them clearly lower. A still lower one isn't ruled out.", "O₂ is taken as no richer than at 1000 K and 1 bar, and all else is at 0 K.", "The remaining notes are on the crystal's structure and ground state.", "The gap of an oxide of Zn, Cd, In or tetravalent Sn in r²SCAN is often half the real one."], "structure": {"cell": {"a": 5.754, "b": 4.802, "c": 5.691, "beta": 111.22}, "sites": [["In", "2a", 0, 0, 0], ["Sb", "2d", 0.5, 0, 0.5], ["O", "4e", 0.1712, 0.1714, 0.3686], ["O", "4e", 0.3631, 0.7141, 0.6737]], "relaxed_in": "r²SCAN", "starting_structure": "a calculated one from the Alexandria database"}, "values": {"host_band_gap_eV": 2.74, "stable_charges": null, "transition_levels": [{"charges": "+3/+2", "above_valence_band_eV": null, "below_conduction_band_eV": null}, {"charges": "+2/+1", "above_valence_band_eV": 0.64, "below_conduction_band_eV": 2.1}, {"charges": "+1/0", "above_valence_band_eV": 1.27, "below_conduction_band_eV": 1.47}, {"charges": "0/-1", "above_valence_band_eV": null, "below_conduction_band_eV": null}, {"charges": "-1/-2", "above_valence_band_eV": null, "below_conduction_band_eV": null}, {"charges": "-2/-3", "above_valence_band_eV": 2.02, "below_conduction_band_eV": 0.71, "kind": "hole localised at the defect"}], "formation_energy_with_fermi_level_at_valence_band_top_eV": {"+3": null, "+2": 4.73, "+1": 5.37, "0": 6.64, "-1": null, "-2": 9.68, "-3": 11.7}, "formation_energy_with_fermi_level_in_mid_gap_eV": 6.64, "growth_for_these_energies": {"favours_the_defect": "most", "chemical_potentials_from_elements_at_0_K_eV": {"In": -3.64}, "in_equilibrium_with": ["O₂ gas at 1000 K and 1 bar", "solid SbO₂ from the Materials Project"]}, "opposite_growth": {"chemical_potentials_from_elements_at_0_K_eV": {"In": -1.33}, "in_equilibrium_with": ["solid In₂O₃ from the Materials Project", "solid Sb₂O₃ from the Materials Project"], "adds_to_formation_energy_eV": 2.31}, "unpaired_electrons": {"+3": 2, "+2": 1, "+1": 2, "0": 1, "-1": 2, "-2": 1, "-3": 0}}, "ground_state": {"method": "r²SCAN", "program": "our DFT code", "energy_above_hull_meV_per_atom": 0, "magnetic_order": "none"}, "notes_on_the_results": {"notes": ["Aligned by the mean electrostatic potential, HSE06's valence-band top lies 0.88 eV below r²SCAN's, and its conduction-band bottom 0.23 eV above r²SCAN's, whose gap is 1.62 eV with the supercell's settings. These values leave out spin–orbit coupling, which hardly changes the ground state's gap. Unless it is said below, a deep level stays put while those edges move, so its depth changes by that edge's shift.", "The level (−1/−2) isn't settled, since if the localised hole comes out too deep, it comes out too near the valence band. At the level (−2/−3) the hole is localised on a single O (one with 1 In and 1 Sb neighbours). Its energy is taken from the orbital that it empties, in the distorted cell with that orbital filled, since r²SCAN would spread it out, and moves with the valence-band top from r²SCAN to HSE06.", "At a charge of −3, its 6 nearest O (at first 2.13 to 2.21 Å away) move about 0.05 Å outwards. At a charge of −1, with two unpaired electrons and 82% of the atoms' spin on four O, its 6 nearest O (at first 2.13 to 2.21 Å away) move by under 0.05 Å on average. At a charge of 0, with one unpaired electron and 81% of the atoms' spin on two O, its 6 nearest O (at first 2.13 to 2.21 Å away) move by up to 0.1 Å outwards and 0.4 Å inwards, and two O have formed a bond of 1.47 Å. At a charge of +1, with two unpaired electrons and 77% of the atoms' spin on three O, one O atom nearby moves 1.1 Å, and then has 1 O at 1.34 Å, while one other O atom moves 0.6 Å. At a charge of +2, with one unpaired electron and 74% of the atoms' spin on two O, one O atom nearby moves 2.2 Å, into the empty site, and then has 2 O at 1.38 Å. At a charge of −2 the defect has the localised hole. 80% of its orbital is on one O. The O's bond to Sb, of 1.87 Å, lengthens by 0.10 Å, and its bond to In, of 2.04 Å, lengthens by 0.10 Å.", "Where a closed shell's last filled and first empty orbitals lay close in energy and were at least partly localised, our DFT code relaxed it in r²SCAN both without spin and as a triplet. For the charge of +3, where they lay 0.26 eV apart, the triplet was then relaxed in VASP too, and there it lies 0.35 eV lower than the closed shell, and so takes its place. No state with opposed spins and no net moment was sought.", "The following capture's numbers are only for information, and aren't settled, since the energy of one of its two charges isn't. At a charge of −1 the defect can capture a hole from the valence-band top, which frees 1.43 eV. The energy that the atoms then give to phonons is uncertain, since before they move the captured carrier may lie partly in a band, so it isn't given, and nor is what follows from it. Any error in HSE06's gap passes into these energies. The hole is taken from its band's edge, though by this method it first traps itself in this crystal, by 0.34 eV, which would lower the zero-phonon line by as much.", "This method gives each carrier all of its band edge's move from r²SCAN to HSE06, or none of it, though a carrier may really take a part. Carriers that several atoms near the defect share are given none, which may leave the calculated state too low at a charge of +3, +2, +1, 0 and −1. So the energy at a charge of +3 or −1 turns on that, and isn't settled. That leaves the list of stable charges and the levels (+3/+2), (0/−1) and (−1/−2) unsettled.", "By this method a hole also traps itself in the perfect crystal, by 0.34 eV, so no more than the rest of its depth binds it to the defect.", "These numbers aren't settled, and are only for information. The charges that came out stable are +3, +2, +1, 0, −1, −2 and −3. With the Fermi level at the valence-band top, the formation energy came out at 4.58 eV at a charge of +3 and 8.07 eV at −1. Counted from the valence-band top, the runs put the level (+3/+2) at 0.15 eV, the level (0/−1) at 1.43 eV and the level (−1/−2) at 1.60 eV.", "The size correction reaches 2.4 eV, so the energy at a charge of −3 is less sure. The level (+2/+1) lies inside r²SCAN's own valence band, and would leave the gap if it moved with that edge to HSE06's. By this method, the last hole at a charge of +3 is bound hardly more deeply, if at all, than one that traps itself in the perfect crystal, which gains 0.34 eV with its self-interaction avoided. So it may belong or pass to the host, and that charge may not be stable. Its structure at a charge of +3 isn't described here, and may differ by bonds that are broken or made. Each charge's spin was chosen at a k-point that splits degenerate levels, and in PBEsol unless another came close there or a triplet was run as above, so a higher one may be the true one. Only the nearest neighbours are listed, so longer bonds may be left out. HSE06 often makes so wide a gap too narrow, by a few tenths of an eV or, in the widest, by over 2 eV, so levels may lie further from one edge or both than is given, and one just inside the true gap may be missed. The edges' error also passes into the formation energies of charged states, and of those with a shallow or localised carrier."]}, "run_times": {"this_property": ["Our DFT code, r²SCAN single point (12 atoms, 64 k-points): 11 s on 4 vCPUs (AMD EPYC).", "Our DFT code, HSE06 single point (12 atoms, 64 k-points): 28 s on 16 vCPUs (AMD EPYC).", "Our DFT code, r²SCAN single point with band energies (12 atoms, 126 k-points, bands at 4 k-points): 13 s on 4 vCPUs (AMD EPYC).", "Our DFT code, r²SCAN DFPT Γ-point phonons, permittivity and Born charges with their ground state (12 atoms, 96 k-points, further k-points of its own for the field's response): 83 s on 16 vCPUs (AMD EPYC).", "pydefect, finite-size charge corrections, 77 runs: 1 to 6 s each on 4 vCPUs, summing to 3.6 min.", "Our DFT code, r²SCAN relaxation of a supercell's atoms, to compare its spins, 2 runs (71 atoms, 1 k-point): 81 s (4 steps) and 4.7 min (spin-polarised, 6 steps) on 4 vCPUs (Intel Xeon).", "Its runs, timed or not, include those on the perfect crystal, and any on an element, but not those behind its hull of competing phases."]}}